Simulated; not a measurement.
{"formula": "CaRhAl4", "space_group": "Pmma", "property": "relaxed structure and formation energy", "method": {"name": "r²SCAN", "program": "dft", "known_error": "On alloys and other crystals with few anions or none in our tests, it missed measured formation enthalpies by 0.05 eV per atom and volumes by 1.5% on average. Its competing phases and elements may have used any of our builds. Put on one zero, their energies agreed within 0.13 meV per atom in nine of ten, but about one magnetic run in fifty ended in another state."}, "notes": ["A learned potential took the relaxation's first steps, and DFT finished it. No distortion of lower symmetry was looked for, except any that an order of spins or orbitals brings, so the crystal may be unstable against one.", "The hull is built from a list of measured and predicted phases of these elements, in the same method. Most of those were relaxed by a learned potential and then loosely by DFT, which in a few left the potential's cell as it was.", "In our tests the cohesive energies of 22 transition metals missed by 0.4 eV per atom on average, and a compound carries its elements' errors in proportion.", "The states at the Fermi level are averaged over about 0.1 eV.", "A label such as Al1 counts that element's sites, in the structure's order.", "The formation energy is relative to fcc Ca, fcc Rh and fcc Al.", "Our list of phases has no other structure of this formula, so none was compared."], "structure": {"cell": {"a": 7.893, "b": 4.044, "c": 6.925}, "sites": [["Ca", "2e", 0.25, 0, 0.3877], ["Rh", "2e", 0.25, 0, 0.8122], ["Al", "2a", 0, 0, 0], ["Al", "2f", 0.25, 0.5, 0.0493], ["Al", "4j", 0.0638, 0.5, 0.7015]], "relaxed_in": "r²SCAN", "before_relaxation": {"source": "a calculated one from the Open Quantum Materials Database", "space_group": "Pmma", "cell": {"a": 7.942, "b": 4.052, "c": 6.959}, "sites": [["Ca", "2e", 0.25, 0, 0.3868], ["Rh", "2e", 0.25, 0, 0.8116], ["Al", "2a", 0, 0, 0], ["Al", "2f", 0.25, 0.5, 0.0509], ["Al", "4j", 0.0624, 0.5, 0.6981]]}}, "values": {"formation_energy_eV_per_atom": -0.637, "energy_above_hull_meV_per_atom": 26, "cohesive_energy_eV_per_atom": 4.29, "band_gap_eV": 0.0, "states_at_fermi_level_per_eV_per_atom": 0.25, "unenhanced_sommerfeld_coefficient_mJ_per_K2_per_mol_of_atoms": 0.58, "density_g_per_cm3": 3.77, "volume_Å3_per_atom": 18.42, "magnetic_order": "none", "dimensions_of_bonding": 3, "is_polar": false, "nearest_neighbours_Å": {"Rh–Al": 2.36, "Ca–Rh": 2.94}, "neighbours": {"Ca": "1 Rh at 2.94 Å and 12 Al at 3.10 to 3.33 Å", "Rh": "8 Al (2 at 2.36, 2 at 2.60 and 4 at 2.61 Å) and 1 Ca at 2.94 Å", "Al1": "2 Rh at 2.36 Å (180° apart), 8 Al (4 at 2.85 and 4 at 2.94 Å) and 2 Ca at 3.33 Å [distorted cuboctahedron]", "Al2": "2 Rh at 2.60 Å, 8 Al (2 at 2.82, 4 at 2.85 and 2 at 3.02 Å) and 2 Ca at 3.10 Å [distorted cuboctahedron]", "Al3": "2 Rh at 2.61 Å, 6 Al at 2.82 to 3.02 Å and 4 Ca (2 at 3.26 and 2 at 3.31 Å)"}, "lowest_mixture_of_other_formulas": [{"formula": "Ca3Rh4Al12", "space_group": "P6_3/mmc", "share_of_atoms": 0.633, "formation_energy_eV_per_atom": -0.768}, {"formula": "CaRh2Al10", "space_group": "Cmcm", "share_of_atoms": 0.217, "formation_energy_eV_per_atom": -0.566, "structure_is_from": "Alexandria"}, {"formula": "CaAl2", "space_group": "Fd-3m", "share_of_atoms": 0.15, "formation_energy_eV_per_atom": -0.363, "structure_is_from": "the Materials Project"}], "energy_above_that_mixture_meV_per_atom": 26}, "notes_on_the_results": {"notes": ["The relaxed crystal is itself among the listed phases, one built by analogy with a form of CaRhIn₄.", "No moments survive from a start with parallel spins."]}, "run_times": {"relaxation_and_ground_state": ["The learned potential PET-MAD, first guess at the structure, which DFT may not use (12 atoms): 16 s on 4 vCPUs (Intel Xeon).", "r²SCAN single point, 4 runs (12 atoms): from 12 s (160 k-points, light settings) to 24 s (400 k-points) on 4 vCPUs (AMD EPYC), summing to 69 s.", "r²SCAN relaxation, 2 runs (12 atoms): 9 s (168 k-points, 6 steps) and 12 s (400 k-points, 4 steps) on 16 vCPUs (AMD EPYC).", "r²SCAN single point with band energies (12 atoms, 224 k-points, bands at 184 k-points): 13 s on 16 vCPUs (AMD EPYC).", "Together these used 15 vCPU-minutes."]}}